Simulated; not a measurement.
{"formula": "Pb6BiSb2I3", "space_group": "C2/m", "property": "electric field gradients and quadrupole couplings", "method": {"name": "r²SCAN+rVV10", "program": "dft", "known_error": "In our tests on 74 crystals, 83 quadrupole couplings of various elements lay typically 10% from the measured ones, and within 25% four times in five, though small ones can be far off."}, "notes": ["The gradients are for atoms at rest. Vzz is the tensor's principal value of largest size. A coupling is the size of eQVzz/h, for the isotope's tabulated quadrupole moment Q (Stone, IAEA, INDC(NDS)-0833, 2021, and for Bi arXiv:2503.19488). A site's number counts its element's sites in the structure's order. The gradients are calculated with harder PAW data than usual, which can change the gradients at elements other than Bi by about a tenth.", "Spin–orbit coupling is left out, which can move the gradients at and beside Pb, Bi, Sb and I. In our tests it moved some heavy elements' by next to nothing, and Bi's in Bi₂Se₃ by over half."], "caution": "The crystal's structure or ground state is in some doubt; see the notes after the results.", "values": {"sites": {"Pb1": {"Vzz_1e21_V_per_m2": 10.5, "asymmetry": 0.08}, "Pb2": {"Vzz_1e21_V_per_m2": 10.4, "asymmetry": 0.05}, "Bi": {"Vzz_1e21_V_per_m2": -13.4, "asymmetry": 0.01, "Vzz_axis": "at 59° to its shortest bond (to Pb)", "isotope": "209Bi", "quadrupole_coupling_size_MHz": 136, "highest_NQR_line_MHz": 22.7}, "Sb": {"Vzz_1e21_V_per_m2": -4.83, "asymmetry": 0.01, "isotope": "121Sb", "quadrupole_coupling_size_MHz": 63.4, "highest_NQR_line_MHz": 19.0}, "I1": {"Vzz_1e21_V_per_m2": 8.14, "asymmetry": 0.0, "isotope": "127I", "quadrupole_coupling_size_MHz": 135, "highest_NQR_line_MHz": 40.6}, "I2": {"Vzz_1e21_V_per_m2": 7.69, "asymmetry": 0.07, "isotope": "127I", "quadrupole_coupling_size_MHz": 128, "highest_NQR_line_MHz": 38.3}}}, "structure": {"cell": {"a": 8.015, "b": 13.886, "c": 8.202, "beta": 109.02}, "sites": [["Pb", "4i", 0.2678, 0, 0.7869], ["Pb", "8j", 0.2407, 0.1694, 0.2135], ["Bi", "2a", 0, 0, 0], ["Sb", "4g", 0, 0.3332, 0], ["I", "2d", 0, 0.5, 0.5], ["I", "4h", 0, 0.1654, 0.5]], "relaxed_in": "r²SCAN+rVV10", "starting_structure": "a calculated one from the Alexandria database"}, "ground_state": {"method": "r²SCAN+rVV10", "program": "dft", "energy_above_hull_meV_per_atom": 5, "magnetic_order": "none"}, "notes_on_the_results": {"notes": ["By Löwdin's projections, Bi's p orbital along the axis of Vzz holds 1.23 electrons, and the two across it 1.16 each on average. These counts move charge from anions to cations, so they compare only between sites with like neighbours, and to about 0.03 electron. In our tests an imbalance of under 0.2 electron followed the gradient poorly.", "At Pb1, Pb2, Sb, I1 and I2, a coarser mesh of k-points may change the gradient by up to a quarter, or by 0.04 × 10²¹ V/m² where it is small.", "The remaining notes are on the crystal's structure and ground state.", "The ground state's bands, in r²SCAN+rVV10, touch or overlap only slightly, and that functional can close a real gap.", "Spin–orbit coupling takes the ground state's density of states at the Fermi level from 0.01 to 0.05 per eV per atom."]}, "run_times": {"this_property": ["r²SCAN+rVV10 single point with electric field gradients, 2 runs (12 atoms, 800 eV cutoff): 34 s (6×6×6 k-mesh) and 2.1 min (8×8×8 k-mesh) on 16 vCPUs.", "r²SCAN+rVV10 single point (12 atoms, 6×6×6 k-mesh): 44 s on 16 vCPUs (Intel Xeon).", "Together these used 55 vCPU-minutes."]}}